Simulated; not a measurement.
{"formula": "BiSeI", "space_group": "Pnma", "property": "relaxed structure and ground state", "method": {"name": "vdW-DF3-opt2", "program": "VASP 6.6.1", "in_general": "The crystal is relaxed with density functional theory in VASP, a plane-wave PAW code, using vdW-DF3-opt2, a nonlocal van der Waals functional, with spin. DFT starts from a learned potential's guess (PET-MAD or PET-OMat) where that lies near the starting structure, and from the starting structure too where the guess goes far. A few collinear magnetic orders are tried wherever a moment survives, and the relaxation keeps the starting symmetry unless such an order lowers it. All this is at 0 K, for perfectly ordered crystals, without zero-point energy, spin–orbit coupling or a Hubbard U. VASP gives the energies, forces and stresses, and our own optimiser moves the atoms and the cell, with the stress corrected for the finite cutoff.", "caveats": ["Spin–orbit coupling, which is left out, may narrow or close this gap. In our tests on 266 insulators with bismuth, pooled over methods from PBE and r²SCAN to hybrids and G₀W₀, it took 0.45 eV off the gap in the median, and up to 1.7."]}, "structure": {"cell": {"a": 8.711, "b": 4.224, "c": 10.613}, "sites": [["Bi", "4c", 0.1322, 0.25, 0.1281], ["Se", "4c", 0.3291, 0.25, 0.4475], ["I", "4c", 0.0152, 0.25, 0.6716]], "relaxed_in": "vdW-DF3-opt2", "starting_structure": "a measured one from the Crystallography Open Database", "before_relaxation": {"space_group": "Pnma", "cell": {"a": 8.697, "b": 4.221, "c": 10.574}, "sites": [["Bi", "4c", 0.1285, 0.25, 0.1275], ["Se", "4c", 0.3306, 0.25, 0.4485], ["I", "4c", 0.0149, 0.25, 0.6718]]}}, "values": {"volume_Å3_per_atom": 32.54, "density_g_per_cm3": 7.06, "formation_energy_eV_per_atom": -0.42, "band_gap_eV": 1.38, "least_direct_gap_eV": 1.4, "magnetic_order": "none"}, "measured": ["Measured at an unlisted temperature: a = 8.697 Å, b = 4.221 Å and c = 10.574 Å (Braun and DiSalvo, Acta Crystallographica C, 2000; COD 2010577). The relaxed volume is 0.6% larger. In the measured cell, the relaxed fractional coordinates put every atom within 0.04 Å of its measured place."], "notes_on_the_results": {"notes": ["Relaxed BiSeI: space group Pnma, 12 atoms in the primitive cell, 32.54 Å³ per atom, 7.06 g/cm³", "Neighbours: Bi has 3 Se (1 at 2.76 and 2 at 2.87 Å) and 4 I (2 at 3.26 and 2 at 3.76 Å) [1 more Se at 3.80 Å]. Se has 3 Bi (1 at 2.76 and 2 at 2.87 Å). I has 4 Bi (2 at 3.26 and 2 at 3.76 Å, the nearest two 81° apart).", "The strongest bonds, judged by their lengths, form chains, and the shortest contact between those is Se–I at 3.62 Å.", "Formation energy: −0.420 eV per atom, from rhombohedral Bi (space group R-3m), trigonal Se (space group P3_121) and solid I₂ (space group Cmce).", "Magnetism: no moments survive from a start with parallel spins.", "Band gap (vdW-DF3-opt2): 1.38 eV, indirect, from a point near k = (0.06, 0, 0.43) to a point near k = (0.31, 0, 0.39). At their nearest, the two edges' k-points lie 0.18 Å⁻¹ apart. The least direct gap is 1.40 eV, at a point near k = (0.29, 0, 0.37). Spin–orbit coupling, which is left out, may narrow or close this gap. In our tests on 266 insulators with bismuth, pooled over methods from PBE and r²SCAN to hybrids and G₀W₀, it took 0.45 eV off the gap in the median, and up to 1.7. Here k is in the reciprocal axes of the conventional cell."]}, "run_times": {"this_calculation": ["VASP, vdW-DF3-opt2 single point (12 atoms, 12 k-points, spin-polarised, light settings): 82 s on 16 vCPUs (Intel Xeon).", "The learned potential PET-OMat, finite-difference Hessian to precondition DFT's relaxation, 2 runs (12 atoms): 6 to 8 s each on 4 vCPUs (AMD EPYC).", "VASP, vdW-DF3-opt2 relaxation, 2 runs (12 atoms): 4.5 min (60 k-points, 3 steps) and 6.6 min (12 k-points, 6 steps) on 16 vCPUs (AMD EPYC).", "VASP, vdW-DF3-opt2 single point with band energies (12 atoms, 36 k-points, bands at 169 k-points): 6.7 min on 16 vCPUs (Intel Xeon).", "Together these used 5.1 vCPU-hours."]}}